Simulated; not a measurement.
{"formula": "MnAlF5", "space_group": "C2/c", "property": "infrared spectrum", "method": {"name": "r²SCAN+U (U = 1.7 eV on Mn), from the harmonic vibrations at Γ and the Born charges, with those charges from Berry phases, and with the electronic permittivity in HSE06", "program": "dft", "known_error": "In our tests of r²SCAN on 200 measured infrared and Raman lines of 41 crystals, half of the frequencies were within 1.6% and nine in ten within 7%, soft ones worst, but no intensity was compared with a measurement; none of those tests was on a magnet."}, "notes": ["In our tests HSE06's electronic permittivity was 5% below the measured one in MnO, and 7 to 25% below PBEsol+U's in four oxides.", "By symmetry, the optical modes are 8Ag + 10Bg, seen in Raman spectra alone; and 10Au + 11Bu, seen in infrared spectra alone.", "Only a few kinds of bond are examined in naming a mode's motion, so it may also stretch others.", "The lines are at their harmonic, transverse frequencies. Stability away from Γ wasn't calculated. Intensities are areas, averaged over directions and for a mole of the formula as it's written. A relative one has the largest as 100, and is null where symmetry forbids the line. Brackets give the direction of the field that is absorbed. Only the main shares of the kinetic energy are given.", "The remaining notes are on the crystal's structure and ground state.", "In our tests on five chlorides and bromides, the gap in r²SCAN with a U was up to 1.5 eV too narrow. We have tested no fluoride, whose gap may be several eV too narrow.", "r²SCAN+U can choose the wrong magnetic order, or give one to a crystal that really has none."], "values": {"infrared_active_lines": 21, "strongest_line_cm-1": 653, "its_intensity_km_per_mol": 598, "total_intensity_km_per_mol": 2275, "highest_polar_longitudinal_frequency_cm-1": 792, "lines": [{"frequency_cm-1": 38, "symmetry": "Bg", "relative_intensity": null, "raman_active": true, "kinetic_energy": "F 100%"}, {"frequency_cm-1": 60, "symmetry": "Bg", "relative_intensity": null, "raman_active": true, "kinetic_energy": "F 99%"}, {"frequency_cm-1": 75, "symmetry": "Ag", "relative_intensity": null, "raman_active": true, "kinetic_energy": "F 88%"}, {"frequency_cm-1": 97, "symmetry": "Ag", "relative_intensity": null, "raman_active": true, "kinetic_energy": "F 64%, Mn 36%"}, {"frequency_cm-1": 128, "symmetry": "Bu (⊥ b)", "relative_intensity": 17, "raman_active": false, "kinetic_energy": "Mn 57%, F 38%"}, {"frequency_cm-1": 141, "symmetry": "Bu (⊥ b)", "relative_intensity": 0, "raman_active": false, "kinetic_energy": "F 90%"}, {"frequency_cm-1": 155, "symmetry": "Au (∥ b)", "relative_intensity": 37, "raman_active": false, "kinetic_energy": "Mn 58%, F 42%"}, {"frequency_cm-1": 162, "symmetry": "Ag", "relative_intensity": null, "raman_active": true, "kinetic_energy": "Mn 51%, F 49%"}, {"frequency_cm-1": 168, "symmetry": "Au (∥ b)", "relative_intensity": 0, "raman_active": false, "kinetic_energy": "F 95%"}, {"frequency_cm-1": 207, "symmetry": "Au (∥ b)", "relative_intensity": 1, "raman_active": false, "kinetic_energy": "F 93%"}, {"frequency_cm-1": 208, "symmetry": "Ag", "relative_intensity": null, "raman_active": true, "kinetic_energy": "F 99%"}, {"frequency_cm-1": 221, "symmetry": "Bg", "relative_intensity": null, "raman_active": true, "kinetic_energy": "Mn 90%"}, {"frequency_cm-1": 228, "symmetry": "Au (∥ b)", "relative_intensity": 0, "raman_active": false, "kinetic_energy": "F 97%"}, {"frequency_cm-1": 231, "symmetry": "Bg", "relative_intensity": null, "raman_active": true, "kinetic_energy": "Mn 86%"}, {"frequency_cm-1": 231, "symmetry": "Bu (⊥ b)", "relative_intensity": 3, "raman_active": false, "kinetic_energy": "F 90%"}, {"frequency_cm-1": 242, "symmetry": "Bu (⊥ b)", "relative_intensity": 0, "raman_active": false, "kinetic_energy": "F 88%"}, {"frequency_cm-1": 259, "symmetry": "Bu (⊥ b)", "relative_intensity": 29, "raman_active": false, "kinetic_energy": "F 51%, Mn 49%"}, {"frequency_cm-1": 262, "symmetry": "Bg", "relative_intensity": null, "raman_active": true, "kinetic_energy": "F 87%"}, {"frequency_cm-1": 297, "symmetry": "Au (∥ b)", "relative_intensity": 0, "raman_active": false, "kinetic_energy": "F 91%"}, {"frequency_cm-1": 299, "symmetry": "Ag", "relative_intensity": null, "raman_active": true, "kinetic_energy": "F 100%"}, {"frequency_cm-1": 314, "symmetry": "Bu (⊥ b)", "relative_intensity": 39, "raman_active": false, "kinetic_energy": "F 58%, Al 42%"}, {"frequency_cm-1": 319, "symmetry": "Bg", "relative_intensity": null, "raman_active": true, "kinetic_energy": "F 99%"}, {"frequency_cm-1": 333, "symmetry": "Bg", "relative_intensity": null, "raman_active": true, "kinetic_energy": "F 99%"}, {"frequency_cm-1": 349, "symmetry": "Ag", "relative_intensity": null, "raman_active": true, "kinetic_energy": "F 100%"}, {"frequency_cm-1": 367, "symmetry": "Bu (⊥ b)", "relative_intensity": 23, "raman_active": false, "kinetic_energy": "F 58%, Al 41%"}, {"frequency_cm-1": 375, "symmetry": "Au (∥ b)", "relative_intensity": 0, "raman_active": false, "kinetic_energy": "F 60%, Al 39%"}, {"frequency_cm-1": 413, "symmetry": "Au (∥ b)", "relative_intensity": 2, "raman_active": false, "kinetic_energy": "F 60%, Al 34%"}, {"frequency_cm-1": 440, "symmetry": "Ag", "relative_intensity": null, "raman_active": true, "kinetic_energy": "F 100%", "motion": "stretches Al–F"}, {"frequency_cm-1": 441, "symmetry": "Bu (⊥ b)", "relative_intensity": 1, "raman_active": false, "kinetic_energy": "Al 42%, F 40%, Mn 18%"}, {"frequency_cm-1": 453, "symmetry": "Bg", "relative_intensity": null, "raman_active": true, "kinetic_energy": "F 100%", "motion": "stretches Al–F"}, {"frequency_cm-1": 496, "symmetry": "Bg", "relative_intensity": null, "raman_active": true, "kinetic_energy": "F 95%", "motion": "stretches Al–F"}, {"frequency_cm-1": 556, "symmetry": "Bu (⊥ b)", "relative_intensity": 11, "raman_active": false, "kinetic_energy": "Al 56%, F 44%", "motion": "stretches Al–F"}, {"frequency_cm-1": 563, "symmetry": "Au (∥ b)", "relative_intensity": 20, "raman_active": false, "kinetic_energy": "Al 68%, F 32%", "motion": "stretches Al–F"}, {"frequency_cm-1": 572, "symmetry": "Au (∥ b)", "relative_intensity": 59, "raman_active": false, "kinetic_energy": "Al 77%, F 22%", "motion": "stretches Al–F"}, {"frequency_cm-1": 605, "symmetry": "Ag", "relative_intensity": null, "raman_active": true, "kinetic_energy": "F 100%", "motion": "stretches Al–F"}, {"frequency_cm-1": 624, "symmetry": "Bu (⊥ b)", "relative_intensity": 33, "raman_active": false, "kinetic_energy": "F 78%, Al 22%", "motion": "stretches Al–F"}, {"frequency_cm-1": 653, "symmetry": "Bu (⊥ b)", "relative_intensity": 100, "raman_active": false, "kinetic_energy": "F 57%, Al 42%", "motion": "stretches Al–F"}, {"frequency_cm-1": 658, "symmetry": "Bg", "relative_intensity": null, "raman_active": true, "kinetic_energy": "F 97%", "motion": "stretches Al–F"}, {"frequency_cm-1": 672, "symmetry": "Au (∥ b)", "relative_intensity": 2, "raman_active": false, "kinetic_energy": "F 56%, Al 44%", "motion": "stretches Al–F"}]}, "structure": {"cell": {"a": 8.4, "b": 6.174, "c": 7.171, "beta": 115.35}, "sites": [["Mn", "4e", 0, 0.4671, 0.25], ["Al", "4a", 0, 0, 0], ["F", "4e", 0, 0.0544, 0.25], ["F", "8f", 0.015, 0.2905, 0.9776], ["F", "8f", 0.2327, 0.0234, 0.6198]], "relaxed_in": "r²SCAN+U (U = 1.7 eV on Mn)", "starting_structure": "a calculated one from the Open Quantum Materials Database"}, "ground_state": {"method": "r²SCAN+U", "program": "dft", "energy_above_hull_meV_per_atom": 13, "magnetic_order": "antiferromagnetic"}, "notes_on_the_results": {"notes": ["The Born charges, as means over directions and each element's atoms, are 2.35 for Mn, 3.01 for Al and −1.07 for F. A line's dipole needn't follow from the mean Born charges, since their principal values run from −1.70 to −0.68 for F."]}, "run_times": {"this_property": ["r²SCAN+U finite-difference Γ-point phonons with their ground state (14 atoms, 60 k-points, spin-polarised): 7.3 min on 16 vCPUs (Intel Xeon).", "r²SCAN+U single point with Berry-phase polarisation (14 atoms, 100 k-points, spin-polarised): 43 s on 4 vCPUs (Intel Xeon).", "r²SCAN+U single point with Berry-phase polarisation, 21 runs (14 atoms, 100 k-points, spin-polarised): 6 to 23 s each on 16 vCPUs, summing to 4.6 min.", "HSE06 single point (14 atoms, 16 k-points, spin-polarised): 9 s on 16 vCPUs (AMD EPYC).", "HSE06 DFPT permittivity and Born charges with their ground state (14 atoms, 16 k-points, further k-points of its own for the field's response, spin-polarised): 2.9 min on 16 vCPUs (Intel Xeon).", "Together these used 4.0 vCPU-hours."]}}